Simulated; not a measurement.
{"formula": "SbOCl", "space_group": "C2/m", "property": "relaxed structure and formation energy", "method": {"name": "r²SCAN+rVV10", "program": "our DFT code", "known_error": "On crystals of molecules or chains in our tests, it missed measured formation enthalpies by 0.07 eV per atom and volumes by 3% on average. Its competing phases and elements may have used any of our builds. Put on one zero, their energies agreed within 0.13 meV per atom in nine of ten, but about one magnetic run in fifty ended in another state."}, "notes": ["A learned potential took the relaxation's first steps, and DFT finished it. No distortion of lower symmetry was looked for, except any that an order of spins or orbitals brings, so the crystal may be unstable against one.", "The values with spin–orbit coupling rest on a further run, with no atom moved. All the others leave it out. In our tests on six compounds, our DFT code and VASP differed by 0.01 eV per atom on average in the coupling's effect on the formation energy.", "The hull is built from a list of measured and predicted phases of these elements, in the same method. Most of those were relaxed by a learned potential and then loosely by DFT, which in a few left the potential's cell as it was.", "The formation energy is relative to rhombohedral Sb, O₂ molecules and Cl₂ molecules.", "The gap in r²SCAN+rVV10 is typically 20 to 30% too narrow, by our tests."], "values": {"formation_energy_eV_per_atom": -1.286, "energy_above_hull_meV_per_atom": 53, "cohesive_energy_eV_per_atom": 3.6, "band_gap_eV": 3.29, "gap_is_direct": false, "least_direct_gap_eV": 3.39, "density_g_per_cm3": 3.97, "volume_Å3_per_atom": 24.13, "magnetic_order": "none", "formation_energy_with_spin_orbit_eV_per_atom": -1.274, "band_gap_with_spin_orbit_eV": 3.26, "least_direct_gap_with_spin_orbit_eV": 3.36, "dimensions_of_bonding": 1, "is_polar": false, "nearest_neighbours_Å": {"Sb–O": 2.0, "Sb–Cl": 2.43}, "neighbours": {"Sb": "3 O (1 at 2.00 and 2 at 2.17 Å) and 1 Cl at 2.43 Å [SbO₃Cl, all to one side, with angles of 73, 86, 98 and 143°]", "O": "3 Sb (1 at 2.00 and 2 at 2.17 Å)", "Cl": "1 Sb at 2.43 Å"}, "shortest_distances_of_other_pairs_Å": {"Sb–Sb": 3.36}, "lowest_mixture_of_other_formulas": [{"formula": "Sb4O5Cl2", "space_group": "P2_1/c", "share_of_atoms": 0.733, "formation_energy_eV_per_atom": -1.404, "structure_is_from": "the Materials Project"}, {"formula": "SbCl3", "space_group": "Pnma", "share_of_atoms": 0.267, "formation_energy_eV_per_atom": -1.099, "structure_is_from": "the Materials Project"}], "energy_above_that_mixture_meV_per_atom": 37}, "measured": ["Measured on SbOCl (P21/c): density 4.31 g/cm³.", "Measured on SbOCl (P21/c): density 4.36 g/cm³ (single crystal, X-ray density from cell, X-ray diffraction).", "Measured on SbOCl (P21/c): density 4.31 g/cm³ (directly measured density).", "Measured on SbClO (P21/c): formation enthalpy -374 kJ/mol.", "Measured on SbOCl (monoclinic, P21/c): formation enthalpy -374 kJ/mol.", "Measured on SbOCl (P21/c): formation enthalpy -374 kJ/mol (298.15 K).", "Measured on SbClO (P21/c): volume 22.66 Å³/atom (diffraction)."], "structure": {"cell": {"a": 10.525, "b": 4.112, "c": 7.404, "beta": 115.35}, "sites": [["Sb", "4i", 0.2122, 0, 0.3046], ["O", "4i", 0.2876, 0, 0.6029], ["Cl", "4i", 0.0367, 0, 0.7743]], "relaxed_in": "r²SCAN+rVV10", "before_relaxation": {"source": "a calculated one from the Alexandria database", "space_group": "C2/m", "cell": {"a": 11.019, "b": 4.211, "c": 8.246, "beta": 120.81}, "sites": [["Sb", "4i", 0.2085, 0, 0.3173], ["O", "4i", 0.2822, 0, 0.5982], ["Cl", "4i", 0.0432, 0, 0.7956]]}}, "notes_on_the_results": {"notes": ["Through its 3 O and 1 Cl, Sb shares edges with 2 Sb, and corners with 2 Sb (Sb–O–Sb 143°).", "The strongest bonds, judged by their lengths, form chains, and the shortest contact between those is O–Cl at 3.38 Å.", "The crystal lies 53 meV per atom above another structure of this formula, one from the Materials Project in space group P2_1/c, whose strongest bonds, judged by their lengths, form a three-dimensional network. That structure has a formation energy of −1.339 eV per atom and 21.8 Å³ per atom, and is listed with 36 atoms in its primitive cell. On its own mesh of k-points, that structure's gap is 3.5 eV in r²SCAN+rVV10. The Materials Project or the COD lists a sample in that space group.", "No moments survive from a start with parallel spins.", "The band gap is indirect, from the zone-boundary point k = (1, 0, −0.5) to a point near k = (0, 0.57, 0). The least direct gap lies at a point near k = (1.03, 0, −0.17). Here k is in the reciprocal axes of the conventional cell."]}, "run_times": {"relaxation_and_ground_state": ["The learned potential PET-MAD, first guess at the structure, which DFT may not use (6 atoms): 14 s on 4 vCPUs (AMD EPYC).", "Our DFT code, r²SCAN+rVV10 single point, 2 runs (6 atoms): 11 s (50 k-points) and 17 s (72 k-points, spin-polarised) on 4 vCPUs (Intel Xeon).", "Our DFT code, r²SCAN+rVV10 relaxation, 2 runs (6 atoms, 72 k-points): 14 s (2 steps) and 24 s (10 steps) on 4 vCPUs (Intel Xeon).", "Our DFT code, r²SCAN+rVV10 relaxation (6 atoms, 288 k-points, 2 steps): 6 s on 16 vCPUs (Intel Xeon).", "Our DFT code, r²SCAN+rVV10 single point with band energies, 3 runs (6 atoms, 72 k-points): from 6 s (bands at 11 k-points) to 17 s (bands at 133 k-points) on 4 vCPUs (Intel Xeon), summing to 31 s.", "Our DFT code, r²SCAN+rVV10+SOC single point with band energies (6 atoms, 50 k-points, bands at 13 k-points): 4 s on 16 vCPUs (Intel Xeon).", "Together these used 10 vCPU-minutes."]}}